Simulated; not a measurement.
{"formula": "PaOBrCl", "space_group": "R3m", "property": "Bader charges", "method": {"name": "r²SCAN+rVV10, with Bader's analysis of the density", "program": "our DFT code", "known_error": "In our tests on over 100 crystals, our DFT code's and VASP's mean charges of an element differed by 0.01 e in the median, and by about 0.3 e at most, in perchlorates, where our DFT code's match a calculation with all the electrons."}, "notes": ["A Bader charge is not an oxidation state: in a salt it's usually smaller, and in an alloy it also counts how the atoms share the space.", "Our own script averages the atoms' charges, and gives any maximum of the density on a bond between two like atoms of a non-metal or metalloid to those atoms.", "Electrons between the atoms, as in an electride, count as an atom's unless the density has a maximum there.", "The values leave out spin–orbit coupling.", "The remaining notes are on the crystal's structure and ground state.", "Few compounds of Pa have been made, so a missing competing phase is likelier than usual.", "A partly filled 5f shell has several states in r²SCAN, and a calculation can end in one that is up to 0.1 eV per atom above the lowest, with another gap and another ranking of the magnetic orders.", "r²SCAN+rVV10 can give a metal moments that are too large, or that the real one lacks, and can choose the wrong order."], "caution": "The crystal's structure or ground state is in some doubt; see the notes after the results.", "structure": {"cell": {"a": 3.822, "c": 21.414}, "sites": [["Pa", "3a", 0, 0, 0], ["O", "3a", 0, 0, 0.3335], ["Br", "3a", 0, 0, 0.5664], ["Cl", "3a", 0, 0, 0.7586]], "relaxed_in": "r²SCAN+rVV10", "starting_structure": "a calculated one from the Alexandria database"}, "values": {"mean_charges_e": {"Pa": 2.55, "O": -1.26, "Br": -0.61, "Cl": -0.68}, "mean_basin_volumes_Å3": {"Pa": 17.8, "O": 11.0, "Br": 32.6, "Cl": 28.8}}, "ground_state": {"method": "r²SCAN+rVV10", "program": "our DFT code", "energy_above_hull_meV_per_atom": 14, "magnetic_order": "ferromagnetic", "kind_of_order_is_decided_in_this_method": false}, "notes_on_the_results": {"notes": ["The remaining notes are on the crystal's structure and ground state.", "The ground state's moments on protactinium are the spins alone, without the orbital moments that spin–orbit coupling brings. The real moments on protactinium, and their order, may be quite different, or they may vanish.", "The magnetic order is undecided, since the lowest states are too close to rank with confidence.", "r²SCAN puts the filled 5f levels of protactinium too high and the empty ones too low, which can close a gap, and then makes its magnetic order unreliable. Such salts are usually insulators, so the real crystal may well have a gap.", "Spin–orbit coupling takes the ground state's density of states at the Fermi level from 0.07 to 0.15 per eV per atom."]}, "run_times": {"this_property": ["Our DFT code, r²SCAN+rVV10 single point with Bader charges (4 atoms, 400 k-points, spin-polarised): 27 s on 4 vCPUs (Intel Xeon)."]}}